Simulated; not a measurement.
{"formula": "Sc4Mg3Co", "space_group": "P4/mmm", "property": "Bader charges", "method": {"name": "r²SCAN, with Bader's analysis of the density", "program": "our DFT code", "known_error": "In our tests on over 100 crystals, our DFT code's and VASP's mean charges of an element differed by 0.01 e in the median, and by about 0.3 e at most, in perchlorates, where our DFT code's match a calculation with all the electrons."}, "notes": ["Sites are numbered by element in the order of the structure's list, and are given only where an element's atoms differ by 0.05 e or more.", "A Bader charge is not an oxidation state: in a salt it's usually smaller, and in an alloy it also counts how the atoms share the space.", "Our own script averages the atoms' charges, and gives any maximum of the density on a bond between two like atoms of a non-metal or metalloid to those atoms.", "Electrons between the atoms, as in an electride, count as an atom's unless the density has a maximum there.", "The remaining notes are on the crystal's structure and ground state.", "r²SCAN puts the magnetic metals Cr, Fe and Co too low in energy beside many of their compounds, so one that has been made can seem unstable, most of all where that element is among its competing phases.", "r²SCAN can give a metal moments that are too large, or that the real one lacks, and can choose the wrong order."], "caution": "The crystal's structure or ground state is in some doubt; see the notes after the results.", "structure": {"cell": {"a": 3.215, "c": 16.656}, "sites": [["Sc", "2g", 0, 0, 0.1361], ["Sc", "2g", 0, 0, 0.4098], ["Mg", "1c", 0.5, 0.5, 0], ["Mg", "2h", 0.5, 0.5, 0.2699], ["Co", "1d", 0.5, 0.5, 0.5]], "relaxed_in": "r²SCAN", "starting_structure": "a calculated one from the Alexandria database"}, "values": {"mean_charges_e": {"Sc": 0.99, "Mg": -0.48, "Co": -2.54}, "charges_of_unlike_sites_e": {"Sc1": 0.73, "Sc2": 1.26, "Mg1": -0.7, "Mg2": -0.36}, "mean_basin_volumes_Å3": {"Sc": 16.7, "Mg": 25.1, "Co": 30.0}}, "ground_state": {"method": "r²SCAN", "program": "our DFT code", "energy_above_hull_meV_per_atom": 13, "magnetic_order": "ferromagnetic", "kind_of_order_is_decided_in_this_method": false}, "notes_on_the_results": {"notes": ["The remaining notes are on the crystal's structure and ground state.", "The magnetic order is undecided, since the lowest states are too close to rank with confidence."]}, "run_times": {"this_property": ["Our DFT code, r²SCAN single point with Bader charges (8 atoms, 968 k-points, spin-polarised): 29 s on 16 vCPUs (AMD EPYC)."]}}